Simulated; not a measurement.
{"formula": "SmSF", "space_group": "P4/nmm", "property": "relaxed structure and formation energy", "method": {"name": "r²SCAN", "program": "our DFT code", "known_error": "On compounds of trivalent lanthanides with 4f in the core in our tests, it missed measured volumes by 1.5% and five formation enthalpies by 0.1 eV per atom on average. Its competing phases and elements may have used any of our builds. Put on one zero, their energies agreed within 0.13 meV per atom in nine of ten, but about one magnetic run in fifty ended in another state."}, "notes": ["A learned potential took the relaxation's first steps, and DFT finished it. No distortion of lower symmetry was looked for, except any that an order of spins or orbitals brings, so the crystal may be unstable against one.", "The hull is built from a list of measured and predicted phases of these elements, in the same method. Most of those were relaxed by a learned potential and then loosely by DFT, which in a few left the potential's cell as it was.", "The formation energy is relative to rhombohedral Sm, orthorhombic S₈ and F₂ molecules.", "Sm is calculated as trivalent, with its 4f electrons held in the core, so their moment and levels are left out. Its PAW file is pslibrary's, regenerated with an added f projector that was set by agreement with VASP.", "Holding 4f in the core leaves false steps in formation energy from one lanthanide to the next. The energy above the hull mostly cancels these steps. A frozen 4f shell overstates the lanthanides' contraction. In our r²SCAN tests against measured cells, insulators' volumes were typically 2% too large with Pr or Nd and 1 to 2% too small with Dy to Tm, against 0.5% too large with Y, La or Lu. Sm's empty 4f level may really lie below the conduction band, and narrow the gap.", "The gap in r²SCAN is typically 20 to 30% too narrow, by our tests."], "values": {"formation_energy_eV_per_atom": -3.378, "energy_above_hull_meV_per_atom": 0, "band_gap_eV": 1.65, "gap_is_direct": true, "least_direct_gap_eV": 1.65, "density_g_per_cm3": 6.47, "volume_Å3_per_atom": 17.22, "magnetic_order_without_4f_moments": "none", "dimensions_of_bonding": 3, "is_polar": false, "nearest_neighbours_Å": {"Sm–F": 2.49, "Sm–S": 2.87}, "neighbours": {"Sm": "4 F at 2.49 Å and 5 S (4 at 2.87 and 1 at 2.89 Å)", "S": "5 Sm (4 at 2.87 and 1 at 2.89 Å)", "F": "4 Sm at 2.49 Å"}, "shortest_distances_of_other_pairs_Å": {"Sm–Sm": 3.88}, "lowest_mixture_of_other_formulas": [{"formula": "Sm2S3", "space_group": "Pnma", "share_of_atoms": 0.556, "formation_energy_eV_per_atom": -2.403, "structure_is_from": "the Materials Project"}, {"formula": "SmF3", "space_group": "Pnma", "share_of_atoms": 0.444, "formation_energy_eV_per_atom": -4.491, "structure_is_from": "the Materials Project"}], "energy_above_that_mixture_meV_per_atom": -47}, "measured": ["Measured at an unlisted temperature: a = 3.884 Å and c = 6.880 Å (Schleid and Grossholz, Zeitschrift für anorganische und allgemeine Chemie 627, 2693, 2001; COD 1532167). The relaxed volume is 0.5% smaller. In the measured cell, the relaxed fractional coordinates put every atom within 0.02 Å of its measured place.", "Measured: band gap 2.53 eV (optical absorption edge).", "Measured: density 6.49 g/cm³ (tetragonal PbFCl type, X-ray density).", "Measured: volume 17.29 Å³/atom (diffraction).", "Measured: volume 17.18 Å³/atom (diffraction)."], "structure": {"origin_choice": 2, "cell": {"a": 3.875, "c": 6.878}, "sites": [["Sm", "2c", 0.25, 0.25, 0.2274], ["S", "2c", 0.25, 0.25, 0.6473], ["F", "2a", 0.75, 0.25, 0]], "relaxed_in": "r²SCAN", "before_relaxation": {"source": "a measured one from the Crystallography Open Database", "space_group": "P4/nmm", "origin_choice": 2, "cell": {"a": 3.884, "c": 6.88}, "sites": [["Sm", "2c", 0.25, 0.25, 0.2294], ["S", "2c", 0.25, 0.25, 0.647], ["F", "2a", 0.75, 0.25, 0]]}}, "notes_on_the_results": {"notes": ["Through its 5 S and 4 F, Sm shares faces with 4 Sm, edges with 8 Sm, and corners with 4 Sm.", "Learned potentials relaxed some other structures of this formula and put them higher, and DFT didn't calculate them. The nearest is in space group R-3m, and is estimated to lie about 100 meV per atom higher.", "The relaxed crystal is itself among the listed phases, one from the Materials Project, and the Materials Project or the COD lists a sample in its space group.", "No moments survive from a start with parallel spins.", "The band gap is direct, at Γ."]}, "run_times": {"relaxation_and_ground_state": ["Our DFT code, r²SCAN single point, 2 runs (6 atoms): 7 s (100 k-points, spin-polarised) and 7 s (384 k-points) on 4 vCPUs (AMD EPYC).", "Our DFT code, r²SCAN relaxation (6 atoms, 100 k-points, 6 steps): 9 s on 4 vCPUs (AMD EPYC).", "Our DFT code, r²SCAN single point with band energies, 2 runs (6 atoms, 100 k-points): 6 s (bands at 12 k-points) and 7 s (bands at 78 k-points) on 4 vCPUs (AMD EPYC).", "Together these used 2.4 vCPU-minutes."]}}